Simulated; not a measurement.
{"formula": "Tm5S7", "space_group": "C2/m", "property": "relaxed structure and formation energy", "method": {"name": "r²SCAN", "program": "our DFT code", "known_error": "On compounds of trivalent lanthanides with 4f in the core in our tests, it missed measured volumes by 1.5% and five formation enthalpies by 0.1 eV per atom on average. Its competing phases and elements may have used one too. Put on one zero, their energies agreed within 0.13 meV per atom in nine of ten, but about one magnetic run in fifty ended in another state."}, "notes": ["A learned potential took the relaxation's first steps, and DFT finished it. No distortion of lower symmetry was looked for, except any that an order of spins or orbitals brings, so the crystal may be unstable against one.", "The hull is built from a list of measured and predicted phases of these elements, in the same method. Most of those were relaxed by a learned potential and then loosely by DFT, which in a few left the potential's cell as it was.", "The states at the Fermi level are averaged over about 0.1 eV.", "A label such as Tm1 counts that element's sites, in the structure's order.", "Tm is calculated as trivalent, with its 4f electrons held in the core, so their moment and levels are left out. Its PAW file is pslibrary's, regenerated with an added f projector that was set by agreement with VASP.", "Holding 4f in the core leaves false steps in formation energy from one lanthanide to the next. The energy above the hull mostly cancels these steps. A frozen 4f shell overstates the lanthanides' contraction. In our r²SCAN tests against measured cells, insulators' volumes were typically 2% too large with Pr or Nd and 1 to 2% too small with Dy to Tm, against 0.5% too large with Y, La or Lu."], "structure": {"cell": {"a": 12.605, "b": 3.736, "c": 11.434, "beta": 104.54}, "sites": [["Tm", "2a", 0, 0, 0], ["Tm", "4i", 0.1117, 0, 0.4215], ["Tm", "4i", 0.2998, 0, 0.1872], ["S", "2d", 0, 0.5, 0.5], ["S", "4i", 0.0413, 0, 0.7851], ["S", "4i", 0.259, 0, 0.6467], ["S", "4i", 0.3412, 0, 0.9484]], "relaxed_in": "r²SCAN", "before_relaxation": {"source": "a calculated one from the Materials Project", "space_group": "C2/m", "cell": {"a": 12.596, "b": 3.735, "c": 11.437, "beta": 104.54}, "sites": [["Tm", "2a", 0, 0, 0], ["Tm", "4i", 0.1116, 0, 0.4217], ["Tm", "4i", 0.3, 0, 0.1871], ["S", "2d", 0, 0.5, 0.5], ["S", "4i", 0.041, 0, 0.7852], ["S", "4i", 0.259, 0, 0.6467], ["S", "4i", 0.3412, 0, 0.9485]]}}, "values": {"formation_energy_eV_per_atom": -2.385, "energy_above_hull_meV_per_atom": 5, "band_gap_eV": 0.0, "states_at_fermi_level_per_eV_per_atom": 0.11, "unenhanced_sommerfeld_coefficient_mJ_per_K2_per_mol_of_atoms": 0.26, "density_g_per_cm3": 6.81, "volume_Å3_per_atom": 21.72, "magnetic_order_without_4f_moments": "none", "dimensions_of_bonding": 3, "is_polar": false, "nearest_neighbours_Å": {"Tm–S": 2.63}, "neighbours": {"Tm1 and Tm2": "6 S at 2.63 to 2.77 Å [TmS₆ octahedron, angles 84 to 96°]", "Tm3": "7 S at 2.70 to 2.91 Å [1 more S at 3.82 Å]", "S1": "4 Tm at 2.63 Å", "S2": "4 Tm (1 at 2.64, 1 at 2.65 and 2 at 2.70 Å)", "S3": "5 Tm (2 at 2.72, 1 at 2.77 and 2 at 2.89 Å)", "S4": "5 Tm (2 at 2.69, 2 at 2.77 and 1 at 2.91 Å)"}, "shortest_distances_of_other_pairs_Å": {"Tm–Tm": 3.7}, "lowest_mixture_of_other_formulas": [{"formula": "Tm2S3", "space_group": "Ia-3", "share_of_atoms": 0.694, "formation_energy_eV_per_atom": -2.407, "structure_is_from": "the Materials Project"}, {"formula": "Tm5S6", "space_group": "C2/m", "share_of_atoms": 0.306, "formation_energy_eV_per_atom": -2.353, "structure_is_from": "Alexandria"}], "energy_above_that_mixture_meV_per_atom": 5}, "notes_on_the_results": {"notes": ["The formation energy is relative to hcp Tm (taken without spin, though weak 5d moments would lower it by about 25 meV per atom) and orthorhombic S₈.", "No other structure of this formula was found to lie lower.", "The relaxed crystal is itself among the listed phases, one from the Materials Project, and the Materials Project or the COD lists a sample in its space group.", "No lower state came from starting with parallel spins."]}, "run_times": {"relaxation_and_ground_state": ["Our DFT code, r²SCAN single point, 2 runs (12 atoms): 7 s (120 k-points, light settings) and 15 s (48 k-points, spin-polarised) on 4 vCPUs (AMD EPYC).", "Our DFT code, r²SCAN single point, 3 runs (12 atoms): from 6 s (120 k-points, spin-polarised, light settings) to 11 s (400 k-points) on 16 vCPUs (AMD EPYC), summing to 25 s.", "Our DFT code, r²SCAN relaxation (12 atoms, 160 k-points, 5 steps): 14 s on 16 vCPUs (AMD EPYC).", "Our DFT code, r²SCAN single point with band energies (12 atoms, 192 k-points, bands at 262 k-points): 18 s on 16 vCPUs (AMD EPYC).", "Together these used 17 vCPU-minutes."]}}